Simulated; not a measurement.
{"material": "amorphous Hf₇₁Ta₂₉ oxide", "family": "amorphous high-κ oxides", "design": {"base": "Hf", "second": "Ta", "second_percent": 29, "third": null, "third_percent": 0, "fourth": null, "fourth_percent": 0, "nitrogen": 0}, "nominal_atomic_percent": {"Hf": 22.58, "O": 68.2, "Ta": 9.22}, "method": "The learned potential PET-MAD-S 1.6 cooled 6 melts of about 101 atoms (starting temperature 4300 to 4500 K) at 94 to 99 K/ps, with its pressure corrected to DFT's, to 45% of their starting temperature, and then to 300 K in a few ps. r²SCAN+rVV10 then relaxed each glass's atoms and volume at 0 K. Springs kept the hot anions from pairing. So fast a quench leaves more disorder than a real glass has, and the composition may really crystallise or unmix. VASP then calculated the cells in r²SCAN+rVV10 at one k-point, without spin. A cell counts as relaxed if no force is over 0.15 eV/Å. A learned potential proposes how the ions follow a strain or a field, and directions in which it slides are pinned. That can leave one cell's modulus a fifth too high. The moduli are Voigt's averages, an upper bound. Neighbours are counted within 1.32 times the cation's usual distance to its three nearest anions, and their means are over the cations. The mean bond length averages each kind of bond's median. The formation energy is from the elements' crystals and molecules, whose runs had their own cutoff and k-meshes, with no correction. The electrons' responses are plain r²SCAN's. The spectrum is of independent electrons on a finer mesh, with the empty bands raised by HSE06's shift. Tauc's line is fitted where α is 30,000 to 200,000 per cm, and no gap is given where it ends well below the cells' lowest transitions. The index is at 633 nm, from ε∞ in a finite field, with that spectrum's dispersion.", "check_against_measurements": {"summary": "Against measurements on dense films and bulk glasses of oxides and oxynitrides, this method's mean error, and its root-mean-square error in a change, were: density 1% low and 5% (45 cases); Young's modulus 18% low and 21% (29 cases); index 1% high and 3% (34 cases); dielectric constant κ 3% low and 37% (76 cases); Tauc gap 13% low and 23% (31 cases, and 1 with no value). Over amorphous materials of all sorts, they were 1% high and 2% for 50 bond lengths, and 1% high and 13% for 53 coordination numbers. No formation energy or thermal conductivity was compared.", "properties": {"density": {"bar": "met", "least_change_taken_as_resolved": "12%"}, "Young's modulus": {"bar": "missed, with an error in a change of 21% (23% among films), against a bar of 11% and 64% for predicting no change", "least_change_taken_as_resolved": "26%"}, "refractive index": {"bar": "missed, with an error in a change of 4.1% among films, against a bar of 3.5% and 19% for predicting no change", "least_change_taken_as_resolved": "7%"}, "dielectric constant κ": {"bar": "missed, with an error in a change of 37% (45% among films), against a bar of 15% and 90% for predicting no change", "least_change_taken_as_resolved": "57%"}, "Tauc gap": {"bar": "missed, with an error in a change of 23%, against a bar of 9% and 39% for predicting no change", "least_change_taken_as_resolved": "26%"}, "mean bond length": {"bar": "missed, with an error in a change of 2.7% among films, against a bar of 2% and 22% for predicting no change", "least_change_taken_as_resolved": "4%"}, "mean coordination number": {"bar": "missed, with an error in a change of 13% (15% among films), against a bar of 10% and 69% for predicting no change", "least_change_taken_as_resolved": "17%"}}}, "density_g_per_cm3": {"mean": 9.1, "standard_error": 0.173, "cells": 6}, "youngs_modulus_gpa": {"mean": 142.437, "standard_error": 6.322, "cells": 6}, "refractive_index": {"mean": 2.113, "standard_error": 0.024, "cells": 4}, "static_dielectric_constant": {"mean": 18.98, "standard_error": 0.826, "cells": 4}, "tauc_gap_ev": {"mean": 4.928, "standard_error": 0.094, "cells": 4}, "mean_coordination": {"mean": 6.385, "standard_error": 0.134, "cells": 6}, "mean_bond_length_angstrom": {"mean": 2.074, "standard_error": 0.009, "cells": 6}, "formation_energy_ev_per_atom": {"mean": -3.507, "standard_error": 0.012, "cells": 6}, "reuss_lower_bound_on_youngs_modulus_gpa": 120.966, "neighbours": {"Hf": {"O": {"number": 6.603, "median_distance_angstrom": 2.11}}, "O": {"Hf": {"number": 2.18, "median_distance_angstrom": 2.11}, "Ta": {"number": 0.796, "median_distance_angstrom": 1.978}}, "Ta": {"O": {"number": 5.857, "median_distance_angstrom": 1.978}}}, "spectrum": {"note": "Near and below the gap it includes the defect states that so fast a quench leaves.", "photon_energy_ev": [3.9, 4.4, 4.9, 5.4, 5.9, 6.4, 6.9, 7.4, 7.9], "epsilon_2": [0.0, 0.001, 0.033, 0.353, 1.339, 2.788, 3.972, 4.882, 5.261]}, "notes_on_the_results": {"remarks": ["HSE06's highest filled and lowest empty levels at Γ, which may be a defect's, lie 4.94, 4.33, 4.90, 4.82 eV apart in the cells. It puts the six levels on each side of the gap 1.09 eV further apart, on average, than r²SCAN does.", "Tauc's line is fitted to the cells' mean r²SCAN spectrum of independent electrons, raised by that much, where α is 30,000 to 200,000 cm⁻¹. α first reaches 10,000 cm⁻¹ at 5.10 eV and 100,000 cm⁻¹ at 5.70 eV.", "The cells' own indices are 2.096, 2.175, 2.118, 2.061, and those cells' mean density is 8.990 g/cm³."]}, "run_times": ["melt and quench on the learned potential PET-MAD-S 1.6 (with VASP's single points, to correct its pressure), 5 runs (97 to 104 atoms): 4,919 to 8,548 s each on 4 vCPUs (AMD EPYC).", "r²SCAN+rVV10 relaxation in VASP, 6 runs (97 to 104 atoms): 512 to 901 s each on 16 vCPUs (AMD EPYC).", "r²SCAN response to a field in VASP, 4 runs (97 to 104 atoms): 1,697 to 2,382 s each on 16 vCPUs (AMD EPYC).", "r²SCAN+rVV10 force constants in VASP, 4 runs (97 to 104 atoms): 604 to 1,343 s each on 16 vCPUs (AMD EPYC).", "r²SCAN+rVV10 elastic constants in VASP, 6 runs (97 to 104 atoms): 888 to 1,805 s each on 16 vCPUs (AMD EPYC, Intel Xeon).", "HSE06 levels in VASP, 4 runs (97 to 104 atoms): 205 to 303 s each on 16 vCPUs (AMD EPYC, Intel Xeon).", "r²SCAN optical spectrum in VASP, 4 runs (97 to 104 atoms): 766 to 1,106 s each on 16 vCPUs (AMD EPYC).", "melt and quench on the learned potential PET-MAD-S 1.6 (104 atoms): 4,305 s on 4 vCPUs (Intel Xeon)."]}